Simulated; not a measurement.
{"series": "Loss of X from GeMe3X as a radical, in the gas", "what_changes": "the ligand X", "about": "These values are gathered from the members' own records, and the series may have further members that aren't given here. A pair of members is compared in the methods that have both. The methods disagree on it if two put it in opposite orders, each by more than any stated margin, and it's otherwise too close to tell if one is within that margin. Signs are counted likewise. A percentage is null where the mean size is within the margin. Agreement between methods doesn't show that they're right.", "quantities": [{"quantity": "the reaction's enthalpy at 298 K, in kJ/mol", "methods_and_checks": ["Single points, in Gaussian bases, on PBE0-D3(BJ) structures, with shared vibrational and spin–orbit terms. CCSD(T) is in a triple-zeta basis, with MP2's correction to quadruple zeta. A member may never have been made. The check that follows covers only the members that are marked as within it. On 36 measured main-group bond enthalpies (nearly all to H, halogens or alkyls, and none of them to Ga or In), ωB97M-V is off by a mean of 10 kJ/mol (3.1%), and passes the marks that were set beforehand."], "members": [{"member": "GeCpMe3 (X = Cp)", "ωB97M-V": 270.8, "PBE0-D3(BJ)": 266.1, "r²SCAN-D4": 252.7, "ωB97M(2)": 282.3, "CCSD(T)": 281.4}, {"member": "Ge(allyl)Me3 (X = allyl, allyl)", "note": "The DFT code warned of allyl in CCSD(T) (reference not lowest), so that method's value is less sure.", "ωB97M-V": 271.1, "PBE0-D3(BJ)": 260.0, "r²SCAN-D4": 240.9, "ωB97M(2)": 280.7, "CCSD(T)": 277.9}, {"member": "GeHMe3 (X = H)", "note": "It's within the check.", "ωB97M-V": 356.3, "PBE0-D3(BJ)": 344.9, "r²SCAN-D4": 346.6, "ωB97M(2)": 361.1, "CCSD(T)": 362.3}, {"member": "GeMe4 (X = Me)", "note": "It's within the check.", "ωB97M-V": 337.6, "PBE0-D3(BJ)": 328.8, "r²SCAN-D4": 312.0, "ωB97M(2)": 344.4, "CCSD(T)": 340.0}, {"member": "GeMe3Et (X = Et)", "note": "It's within the check.", "ωB97M-V": 319.6, "PBE0-D3(BJ)": 308.8, "r²SCAN-D4": 291.6, "ωB97M(2)": 328.2, "CCSD(T)": 326.3}, {"member": "GeMe3(nPr) (X = nPr, propyl)", "note": "It's within the check.", "ωB97M-V": 322.4, "PBE0-D3(BJ)": 311.4, "r²SCAN-D4": 294.6, "ωB97M(2)": 331.2, "CCSD(T)": 329.4}, {"member": "GeMe3(iPr) (X = iPr, isopropyl)", "note": "It's within the check.", "ωB97M-V": 306.9, "PBE0-D3(BJ)": 293.3, "r²SCAN-D4": 276.3, "ωB97M(2)": 317.0, "CCSD(T)": 316.8}, {"member": "GeMe3(nBu) (X = nBu, butyl)", "note": "It's within the check.", "ωB97M-V": 322.8, "PBE0-D3(BJ)": 311.8, "r²SCAN-D4": 294.9, "ωB97M(2)": 331.7, "CCSD(T)": 330.0}, {"member": "GeMe3(iBu) (X = iBu, isobutyl)", "note": "It's within the check.", "ωB97M-V": 323.7, "PBE0-D3(BJ)": 311.7, "r²SCAN-D4": 294.9, "ωB97M(2)": 331.5, "CCSD(T)": 329.8}, {"member": "GeMe3(tBu) (X = tBu, tert-butyl)", "note": "It's within the check.", "ωB97M-V": 300.3, "PBE0-D3(BJ)": 282.5, "r²SCAN-D4": 266.3, "ωB97M(2)": 311.2, "CCSD(T)": 312.1}, {"member": "GeMe3(CH2tBu) (X = CH2tBu, neopentyl)", "note": "It's within the check.", "ωB97M-V": 323.3, "PBE0-D3(BJ)": 310.5, "r²SCAN-D4": 293.5, "ωB97M(2)": 330.3, "CCSD(T)": 328.6}, {"member": "GeMe3(CH2Ph) (X = CH2Ph, benzyl)", "note": "It's within the check.", "ωB97M-V": 288.6, "PBE0-D3(BJ)": 277.8, "r²SCAN-D4": 259.6, "ωB97M(2)": 298.2, "CCSD(T)": 295.0}, {"member": "GeMe3(CF3) (X = CF3, trifluoromethyl)", "note": "It's within the check.", "ωB97M-V": 348.9, "PBE0-D3(BJ)": 326.1, "r²SCAN-D4": 318.6, "ωB97M(2)": 350.8, "CCSD(T)": 348.9}, {"member": "GeMe3(vinyl) (X = vinyl, vinyl)", "ωB97M-V": 368.3, "PBE0-D3(BJ)": 358.1, "r²SCAN-D4": 341.5, "ωB97M(2)": 377.1, "CCSD(T)": 373.7}, {"member": "GeMe3(SiH3) (X = SiH3, silyl)", "note": "It's within the check.", "ωB97M-V": 307.1, "PBE0-D3(BJ)": 300.6, "r²SCAN-D4": 288.3, "ωB97M(2)": 311.6, "CCSD(T)": 309.8}, {"member": "GeMe3(SiMe3) (X = SiMe3, trimethylsilyl)", "note": "It's within the check.", "ωB97M-V": 315.8, "PBE0-D3(BJ)": 304.3, "r²SCAN-D4": 291.6, "ωB97M(2)": 319.0, "CCSD(T)": 318.9}, {"member": "GeMe3(SiCl3) (X = SiCl3, trichlorosilyl)", "note": "It's within the check.", "ωB97M-V": 325.2, "PBE0-D3(BJ)": 316.1, "r²SCAN-D4": 300.7, "ωB97M(2)": 331.0, "CCSD(T)": 329.3}, {"member": "GeMe3(GeH3) (X = GeH3, germyl)", "note": "It's within the check.", "ωB97M-V": 288.1, "PBE0-D3(BJ)": 289.9, "r²SCAN-D4": 279.8, "ωB97M(2)": 299.8, "CCSD(T)": 301.5}, {"member": "GeMe3F (X = F)", "note": "It's within the check.", "ωB97M-V": 559.3, "PBE0-D3(BJ)": 545.0, "r²SCAN-D4": 553.9, "ωB97M(2)": 562.6, "CCSD(T)": 560.9}, {"member": "GeMe3Cl (X = Cl)", "note": "It's within the check.", "ωB97M-V": 437.9, "PBE0-D3(BJ)": 433.1, "r²SCAN-D4": 432.1, "ωB97M(2)": 439.9, "CCSD(T)": 433.8}, {"member": "GeMe3Br (X = Br)", "note": "It's within the check.", "ωB97M-V": 367.9, "PBE0-D3(BJ)": 373.6, "r²SCAN-D4": 372.2, "ωB97M(2)": 380.4, "CCSD(T)": 378.1}, {"member": "GeMe3I (X = I)", "note": "It's within the check.", "ωB97M-V": 296.1, "PBE0-D3(BJ)": 305.9, "r²SCAN-D4": 299.1, "ωB97M(2)": 311.8, "CCSD(T)": 309.6}, {"member": "GeMe3(NCO) (X = NCO, isocyanato)", "ωB97M-V": 438.1, "PBE0-D3(BJ)": 434.9, "r²SCAN-D4": 424.1, "ωB97M(2)": 449.3, "CCSD(T)": 443.9}, {"member": "GeMe3(NH2) (X = NH2, amido)", "ωB97M-V": 370.5, "PBE0-D3(BJ)": 359.3, "r²SCAN-D4": 348.6, "ωB97M(2)": 378.6, "CCSD(T)": 373.7}, {"member": "GeMe3(NHMe) (X = NHMe, methylamido)", "ωB97M-V": 338.7, "PBE0-D3(BJ)": 326.0, "r²SCAN-D4": 313.3, "ωB97M(2)": 348.6, "CCSD(T)": 346.8}, {"member": "GeMe3(NHEt) (X = NHEt, ethylamido)", "ωB97M-V": 339.5, "PBE0-D3(BJ)": 326.9, "r²SCAN-D4": 314.4, "ωB97M(2)": 350.0, "CCSD(T)": 348.8}, {"member": "GeMe3(NHiPr) (X = NHiPr, isopropylamido)", "ωB97M-V": 343.5, "PBE0-D3(BJ)": 330.4, "r²SCAN-D4": 317.6, "ωB97M(2)": 353.2, "CCSD(T)": 351.6}, {"member": "GeMe3(NHtBu) (X = NHtBu, tert-butylamido)", "ωB97M-V": 343.3, "PBE0-D3(BJ)": 328.8, "r²SCAN-D4": 315.9, "ωB97M(2)": 352.0, "CCSD(T)": 350.3}, {"member": "GeMe3(NMe2) (X = NMe2, dimethylamido)", "ωB97M-V": 314.9, "PBE0-D3(BJ)": 301.0, "r²SCAN-D4": 287.2, "ωB97M(2)": 326.0, "CCSD(T)": 325.8}, {"member": "GeMe3(NEtMe) (X = NEtMe, ethylmethylamido)", "ωB97M-V": 311.4, "PBE0-D3(BJ)": 297.3, "r²SCAN-D4": 282.7, "ωB97M(2)": 321.9, "CCSD(T)": 322.5}, {"member": "GeMe3(NEt2) (X = NEt2, diethylamido)", "ωB97M-V": 308.4, "PBE0-D3(BJ)": 294.1, "r²SCAN-D4": 279.0, "ωB97M(2)": 318.9, "CCSD(T)": 319.8}, {"member": "GeMe3(NiPr2) (X = NiPr2, diisopropylamido)", "ωB97M-V": 303.8, "PBE0-D3(BJ)": 287.9, "r²SCAN-D4": 270.9, "ωB97M(2)": 311.6, "CCSD(T)": 311.6}, {"member": "GeMe3(NC4H8) (X = NC4H8, pyrrolidino)", "ωB97M-V": 310.6, "PBE0-D3(BJ)": 295.6, "r²SCAN-D4": 281.4, "ωB97M(2)": 322.4, "CCSD(T)": 322.3}, {"member": "GeMe3(NSi2H6) (X = NSi2H6, disilylamido)", "ωB97M-V": 406.5, "PBE0-D3(BJ)": 394.1, "r²SCAN-D4": 378.1, "ωB97M(2)": 418.0, "CCSD(T)": 417.3}, {"member": "GeMe3(hmds) (X = hmds, bis(trimethylsilyl)amido)", "ωB97M-V": 381.8, "PBE0-D3(BJ)": 366.2, "r²SCAN-D4": 348.4, "ωB97M(2)": 390.2, "CCSD(T)": 391.5}, {"member": "GeMe3(OH) (X = OH, hydroxo)", "ωB97M-V": 443.1, "PBE0-D3(BJ)": 430.4, "r²SCAN-D4": 429.7, "ωB97M(2)": 451.8, "CCSD(T)": 448.9}, {"member": "GeMe3(OMe) (X = OMe, methoxo)", "ωB97M-V": 384.8, "PBE0-D3(BJ)": 368.6, "r²SCAN-D4": 363.9, "ωB97M(2)": 396.7, "CCSD(T)": 399.1}, {"member": "GeMe3(OEt) (X = OEt, ethoxo)", "ωB97M-V": 385.7, "PBE0-D3(BJ)": 369.0, "r²SCAN-D4": 364.3, "ωB97M(2)": 398.6, "CCSD(T)": 401.7}, {"member": "GeMe3(OiPr) (X = OiPr, isopropoxo)", "ωB97M-V": 393.5, "PBE0-D3(BJ)": 376.5, "r²SCAN-D4": 371.2, "ωB97M(2)": 404.8, "CCSD(T)": 407.1}, {"member": "GeMe3(OtBu) (X = OtBu, tert-butoxo)", "ωB97M-V": 389.3, "PBE0-D3(BJ)": 371.3, "r²SCAN-D4": 365.6, "ωB97M(2)": 399.5, "CCSD(T)": 402.1}, {"member": "GeMe3(OCH2CF3) (X = OCH2CF3, 2,2,2-trifluoroethoxo)", "ωB97M-V": 404.2, "PBE0-D3(BJ)": 385.7, "r²SCAN-D4": 381.5, "ωB97M(2)": 414.6, "CCSD(T)": 416.8}, {"member": "GeMe3(OPh) (X = OPh, phenoxo)", "ωB97M-V": 328.7, "PBE0-D3(BJ)": 315.7, "r²SCAN-D4": 306.8, "ωB97M(2)": 338.8, "CCSD(T)": 336.3}, {"member": "GeMe3(OSiH3) (X = OSiH3, siloxo)", "ωB97M-V": 464.3, "PBE0-D3(BJ)": 449.6, "r²SCAN-D4": 444.1, "ωB97M(2)": 475.8, "CCSD(T)": 477.2}, {"member": "GeMe3(OSiMe3) (X = OSiMe3, trimethylsiloxo)", "ωB97M-V": 462.7, "PBE0-D3(BJ)": 446.9, "r²SCAN-D4": 439.6, "ωB97M(2)": 473.3, "CCSD(T)": 476.3}, {"member": "GeMe3(SH) (X = SH, sulfanyl)", "ωB97M-V": 348.4, "PBE0-D3(BJ)": 346.0, "r²SCAN-D4": 338.9, "ωB97M(2)": 354.0, "CCSD(T)": 349.1}, {"member": "GeMe3(SMe) (X = SMe, methanethiolato)", "ωB97M-V": 325.9, "PBE0-D3(BJ)": 321.7, "r²SCAN-D4": 313.6, "ωB97M(2)": 333.1, "CCSD(T)": 330.5}, {"member": "GeMe3(StBu) (X = StBu, tert-butanethiolato)", "ωB97M-V": 328.0, "PBE0-D3(BJ)": 322.6, "r²SCAN-D4": 314.4, "ωB97M(2)": 334.2, "CCSD(T)": 332.1}, {"member": "GeMe3(O2CH) (X = O2CH, formato)", "note": "CCSD(T) is unsure for O2CH, whose T1 diagnostic is 0.050. The DFT code warned of O2CH in CCSD(T) (other roots, reference not lowest), so that method's value is less sure.", "ωB97M-V": 445.8, "PBE0-D3(BJ)": 418.1, "r²SCAN-D4": 397.9, "ωB97M(2)": 449.0, "CCSD(T)": 451.0}, {"member": "GeMe3(OAc) (X = OAc, acetato)", "note": "The DFT code warned of OAc in CCSD(T) (other roots, reference not lowest), so that method's value is less sure.", "ωB97M-V": 438.3, "PBE0-D3(BJ)": 410.7, "r²SCAN-D4": 392.8, "ωB97M(2)": 439.4, "CCSD(T)": 440.0}, {"member": "GeMe3(acac) (X = acac, acetylacetonato)", "ωB97M-V": 326.1, "PBE0-D3(BJ)": 312.6, "r²SCAN-D4": 308.8, "ωB97M(2)": 333.2, "CCSD(T)": 329.2}, {"member": "GeMe3(hfac) (X = hfac, hexafluoroacetylacetonato)", "ωB97M-V": 370.3, "PBE0-D3(BJ)": 358.5, "r²SCAN-D4": 353.6, "ωB97M(2)": 376.4, "CCSD(T)": 373.3}, {"member": "GeMe3(Me-amd) (X = Me-amd, N,N'-dimethylacetamidinato)", "note": "The DFT code warned of Me-amd in CCSD(T) (reference not lowest), so that method's value is less sure.", "ωB97M-V": 328.5, "PBE0-D3(BJ)": 314.2, "r²SCAN-D4": 300.1, "ωB97M(2)": 339.0, "CCSD(T)": 336.0}, {"member": "GeMe3(iPr-amd) (X = iPr-amd, N,N'-diisopropylacetamidinato)", "ωB97M-V": 319.6, "PBE0-D3(BJ)": 305.5, "r²SCAN-D4": 288.9, "ωB97M(2)": 328.1, "CCSD(T)": 326.1}, {"member": "GeMe3(dmae) (X = dmae, 2-dimethylaminoethoxo)", "ωB97M-V": 388.8, "PBE0-D3(BJ)": 360.4, "r²SCAN-D4": 341.9, "ωB97M(2)": 397.8, "CCSD(T)": 404.1}, {"member": "GeMe3(dmp) (X = dmp, 3-dimethylaminopropyl)", "ωB97M-V": 324.9, "PBE0-D3(BJ)": 312.3, "r²SCAN-D4": 295.5, "ωB97M(2)": 332.6, "CCSD(T)": 331.3}], "agreement": {"margin": 4.0, "all methods": {"on_each_member's_sign": {"agree": 55, "disagree": 0}, "on_each_pair's_order": {"agree": 1272, "disagree": 45, "too_close_to_tell": 168}}, "PBE0-D3(BJ) against ωB97M-V": {"on_each_member's_sign": {"agree": 55, "disagree": 0}, "on_each_pair's_order": {"agree": 1339, "disagree": 18, "too_close_to_tell": 128}, "mean_difference": -12.2, "mean_absolute_difference_as_percent_of_the_mean_size": 3.6, "mean_absolute_difference_in_changes_between_members_as_percent_of_their_mean_size": 11.8}, "r²SCAN-D4 against ωB97M-V": {"on_each_member's_sign": {"agree": 55, "disagree": 0}, "on_each_pair's_order": {"agree": 1318, "disagree": 31, "too_close_to_tell": 136}, "mean_difference": -23.5, "mean_absolute_difference_as_percent_of_the_mean_size": 6.7, "mean_absolute_difference_in_changes_between_members_as_percent_of_their_mean_size": 18.5}, "ωB97M(2) against ωB97M-V": {"on_each_member's_sign": {"agree": 55, "disagree": 0}, "on_each_pair's_order": {"agree": 1362, "disagree": 0, "too_close_to_tell": 123}, "mean_difference": 8.61, "mean_absolute_difference_as_percent_of_the_mean_size": 2.4, "mean_absolute_difference_in_changes_between_members_as_percent_of_their_mean_size": 5.6}, "CCSD(T) against ωB97M-V": {"on_each_member's_sign": {"agree": 55, "disagree": 0}, "on_each_pair's_order": {"agree": 1349, "disagree": 0, "too_close_to_tell": 136}, "mean_difference": 7.61, "mean_absolute_difference_as_percent_of_the_mean_size": 2.2, "mean_absolute_difference_in_changes_between_members_as_percent_of_their_mean_size": 8.2}}}, {"quantity": "the length of the bond that breaks, in Å", "methods_and_checks": ["Relaxed in PBE0-D3(BJ), in the DFT code. On 33 measured gas-phase bond lengths, PBE0-D3(BJ) is off by a mean of 0.009 Å (0.5%), and passes the marks that were set beforehand."], "members": [{"member": "GeHMe3 (X = H)", "PBE0-D3(BJ)": 1.539}, {"member": "GeMe4 (X = Me)", "PBE0-D3(BJ)": 1.952}, {"member": "GeMe3Et (X = Et)", "PBE0-D3(BJ)": 1.96}, {"member": "GeMe3(nPr) (X = nPr, propyl)", "PBE0-D3(BJ)": 1.959}, {"member": "GeMe3(iPr) (X = iPr, isopropyl)", "PBE0-D3(BJ)": 1.971}, {"member": "GeMe3(nBu) (X = nBu, butyl)", "PBE0-D3(BJ)": 1.959}, {"member": "GeMe3(iBu) (X = iBu, isobutyl)", "PBE0-D3(BJ)": 1.965}, {"member": "GeMe3(tBu) (X = tBu, tert-butyl)", "PBE0-D3(BJ)": 1.983}, {"member": "GeMe3(CH2tBu) (X = CH2tBu, neopentyl)", "PBE0-D3(BJ)": 1.969}, {"member": "GeMe3(CH2Ph) (X = CH2Ph, benzyl)", "PBE0-D3(BJ)": 1.976}, {"member": "GeMe3(CF3) (X = CF3, trifluoromethyl)", "PBE0-D3(BJ)": 2.009}, {"member": "GeMe3(vinyl) (X = vinyl, vinyl)", "PBE0-D3(BJ)": 1.942}, {"member": "GeMe3(SiH3) (X = SiH3, silyl)", "PBE0-D3(BJ)": 2.381}, {"member": "GeMe3(SiMe3) (X = SiMe3, trimethylsilyl)", "PBE0-D3(BJ)": 2.382}, {"member": "GeMe3(SiCl3) (X = SiCl3, trichlorosilyl)", "PBE0-D3(BJ)": 2.375}, {"member": "GeMe3(GeH3) (X = GeH3, germyl)", "PBE0-D3(BJ)": 2.417}, {"member": "GeMe3F (X = F)", "PBE0-D3(BJ)": 1.757}, {"member": "GeMe3Cl (X = Cl)", "PBE0-D3(BJ)": 2.183}, {"member": "GeMe3Br (X = Br)", "PBE0-D3(BJ)": 2.337}, {"member": "GeMe3I (X = I)", "PBE0-D3(BJ)": 2.548}, {"member": "GeMe3(NCO) (X = NCO, isocyanato)", "PBE0-D3(BJ)": 1.855}, {"member": "GeMe3(NH2) (X = NH2, amido)", "PBE0-D3(BJ)": 1.85}, {"member": "GeMe3(NHMe) (X = NHMe, methylamido)", "PBE0-D3(BJ)": 1.847}, {"member": "GeMe3(NHEt) (X = NHEt, ethylamido)", "PBE0-D3(BJ)": 1.846}, {"member": "GeMe3(NHiPr) (X = NHiPr, isopropylamido)", "PBE0-D3(BJ)": 1.841}, {"member": "GeMe3(NHtBu) (X = NHtBu, tert-butylamido)", "PBE0-D3(BJ)": 1.846}, {"member": "GeMe3(NMe2) (X = NMe2, dimethylamido)", "PBE0-D3(BJ)": 1.853}, {"member": "GeMe3(NEtMe) (X = NEtMe, ethylmethylamido)", "PBE0-D3(BJ)": 1.849}, {"member": "GeMe3(NEt2) (X = NEt2, diethylamido)", "PBE0-D3(BJ)": 1.843}, {"member": "GeMe3(NiPr2) (X = NiPr2, diisopropylamido)", "PBE0-D3(BJ)": 1.847}, {"member": "GeMe3(NC4H8) (X = NC4H8, pyrrolidino)", "PBE0-D3(BJ)": 1.848}, {"member": "GeMe3(NSi2H6) (X = NSi2H6, disilylamido)", "PBE0-D3(BJ)": 1.872}, {"member": "GeMe3(hmds) (X = hmds, bis(trimethylsilyl)amido)", "PBE0-D3(BJ)": 1.87}, {"member": "GeMe3(OH) (X = OH, hydroxo)", "PBE0-D3(BJ)": 1.794}, {"member": "GeMe3(OMe) (X = OMe, methoxo)", "PBE0-D3(BJ)": 1.792}, {"member": "GeMe3(OEt) (X = OEt, ethoxo)", "PBE0-D3(BJ)": 1.792}, {"member": "GeMe3(OiPr) (X = OiPr, isopropoxo)", "PBE0-D3(BJ)": 1.789}, {"member": "GeMe3(OtBu) (X = OtBu, tert-butoxo)", "PBE0-D3(BJ)": 1.789}, {"member": "GeMe3(OCH2CF3) (X = OCH2CF3, 2,2,2-trifluoroethoxo)", "PBE0-D3(BJ)": 1.811}, {"member": "GeMe3(OPh) (X = OPh, phenoxo)", "PBE0-D3(BJ)": 1.813}, {"member": "GeMe3(OSiH3) (X = OSiH3, siloxo)", "PBE0-D3(BJ)": 1.794}, {"member": "GeMe3(OSiMe3) (X = OSiMe3, trimethylsiloxo)", "PBE0-D3(BJ)": 1.781}, {"member": "GeMe3(SH) (X = SH, sulfanyl)", "PBE0-D3(BJ)": 2.242}, {"member": "GeMe3(SMe) (X = SMe, methanethiolato)", "PBE0-D3(BJ)": 2.23}, {"member": "GeMe3(StBu) (X = StBu, tert-butanethiolato)", "PBE0-D3(BJ)": 2.232}]}]}